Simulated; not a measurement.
{"formula": "GdY2Mg3Ru2Pt", "space_group": "Amm2", "property": "Mössbauer parameters", "of": {"nucleus": "99Ru"}, "method": {"name": "r²SCAN", "program": "dft", "known_error": "In our tests its isomer shifts missed 11 measured ones by 0.06 mm/s on average, of a range of 1.9."}, "notes": ["The parameters are for atoms at rest. Velocities are for the γ ray of 89.4 keV. The coupling is eQVzz, for the excited level's tabulated quadrupole moment Q of +231 mb (Stone, IAEA, INDC(NDS)-0833, 2021).", "The hyperfine field rests on the calculated magnetic order, leaves out its orbital and dipolar parts, which can be as large, and isn't given as a value. In our tests on two oxides, with parallel spins, it was 0.9 and 2.9 times the measured one.", "The isomer shift is against Ru metal, from the density at the nucleus by a straight line that is fitted to the measured shifts of 11 sites. Four of those are complex ions, which we calculated in salts of our own choice. We haven't compared this nucleus's calculated couplings with measured ones.", "Spin–orbit coupling is left out, which can move the gradients at and beside Gd and Pt. In our tests it moved some heavy elements' by next to nothing, and Bi's in Bi₂Se₃ by over half.", "The gradients are those of the magnetic state, whose order, uneven filling of the orbitals or slight distortion can give a site a gradient or an asymmetry that the structure's symmetry forbids.", "The remaining notes are on the crystal's structure and ground state.", "r²SCAN can choose the wrong magnetic order in a metal."], "caution": "The crystal's structure or ground state is in some doubt; see the notes after the results.", "values": {"sites": {"Ru": {"isomer_shift_mm_per_s": 0.1, "quadrupole_coupling_mm_per_s": 0.22, "Vzz_1e21_V_per_m2": 2.87, "asymmetry": 0.3, "Vzz_axis": "along a", "contact_hyperfine_field_T": null}}}, "structure": {"cell": {"a": 4.061, "b": 12.565, "c": 7.285}, "sites": [["Gd", "2a", 0, 0, 0], ["Y", "4d", 0, 0.2088, 0.3737], ["Mg", "2b", 0.5, 0, 0.3374], ["Mg", "4e", 0.5, 0.1231, 0.7032], ["Ru", "4e", 0.5, 0.166, 0.0803], ["Pt", "2a", 0, 0, 0.5802]], "relaxed_in": "r²SCAN", "starting_structure": "a calculated one from the Open Quantum Materials Database"}, "ground_state": {"method": "r²SCAN", "program": "dft", "energy_above_hull_meV_per_atom": 0, "magnetic_order": "antiferromagnetic", "kind_of_order_is_decided_in_this_method": false}, "notes_on_the_results": {"notes": ["At Ru the calculation gives a contact hyperfine field of size 7.1 T.", "By Löwdin's projections, Ru's d orbitals hold 7.83 electrons, and dxy + dx²−y² − (dxz + dyz)/2 − dz² is +0.02, with z along the axis of Vzz. These counts move charge from anions to cations, so they compare only between sites with like neighbours, and to about 0.03 electron. A positive imbalance makes Vzz more positive, but uneven p orbitals, which aren't counted, often outweigh it.", "The remaining notes are on the crystal's structure and ground state.", "The magnetic order is undecided, since the lowest states are too close to rank with confidence."]}, "run_times": {"this_property": ["r²SCAN single point with electric field gradients, 2 runs (18 atoms, spin-polarised): 2.3 min (240 k-points) and 5.5 min (504 k-points) on 16 vCPUs (Intel Xeon).", "r²SCAN single point (18 atoms, 240 k-points, spin-polarised): 3.0 min on 16 vCPUs (Intel Xeon).", "Together these used 2.9 vCPU-hours."]}}